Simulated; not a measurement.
{"guest": "F", "face": "NiAl(100)", "about": "F in place of Al, from the face inwards. That bears on whether it gathers at the face of a growing film of NiAl, or is buried in it. The face was cut from the crystal with a = 2.88 Å, with Al outermost.", "method": "Plane-wave PAW DFT in VASP 6.6.1, with its usual datasets at 450 eV. rev-vdW-DF2 made the structures, from the proposals of the learned potential PET-MAD. RPBE, BEEF-vdW and r²SCAN+rVV10 are single points on those, with all lengths scaled to each one's own lattice. The face is an ideal one, in a small cell with no other defect, and energies are electronic unless they say otherwise. The slab is Al40Ni32, 11.5 Å thick with its lowest 24 atoms held, in a cell of 0.66 nm² by 25 Å. Its k-mesh is 3×3 for structures and 4×4 shifted for energies, which are extrapolated from a Gaussian smearing of 0.2 eV, and have a dipole correction. The slab's runs have no spin, and each state was tested for a magnet from one start in rev-vdW-DF2. Against rev-vdW-DF2's, lengths are +1.3% in RPBE, +0.7% in BEEF-vdW, -0.7% in r²SCAN+rVV10. The guest is counted from HF less ½ H2, in the gas, and the atom that it replaces from solid Al, which needn't be in equilibrium with this compound.", "search": "One Al atom was replaced in each of 3 of its planes. At each site, PET-MAD relaxed 32 starts up to 1.5 Å off the site, and DFT the lowest one or two that stayed within 2.4 Å of it and left the other atoms on theirs. Any structure in which whole planes of the film had slid was set aside, even if lower, since these values are for the unfaulted film. The guest may be lower between the atoms, on top of the face, or where a neighbour has filled the site, none of which is sought here, and nor is any barrier.", "known_errors": ["Our check against measurements, mostly quoted ones, had only lone atoms in pure metals, with no halogen and only two on a lattice site. It added the interstitials' zero-point energies. For the deepest H's energy against the enthalpy of solution in the bulk, in 14 cases (H), rev-vdW-DF2 was off by a mean 0.11 eV (24% of their mean size), and by 21% in the changes between them, which met our mark. The first figure is 42% in RPBE, 52% in BEEF-vdW and 23% in r²SCAN+rVV10. For the face's state against the deepest, beside the enthalpy of segregation, in 15 cases (C, S, Si and H), rev-vdW-DF2 was off by a mean 0.29 eV (23% of their mean size), and by 56% in the changes between them, which missed our mark. The first figure is 25% in RPBE, 25% in BEEF-vdW and 30% in r²SCAN+rVV10. Those on a lattice site were off by 0.70 eV (50%) and 0.75 eV (79%), against measurements that we had marked beforehand as weak.", "In random samples, the differences between a case's states and tops moved by a mean 0.01 eV (1% of their mean size) and at most 0.10 eV, in 174 cases, with two more k-points each way in rev-vdW-DF2. Lone atoms' formation energies then moved by a mean 0.01 eV (1% of their mean size) and at most 0.14 eV, in 171 cases. The Bader charges' grid wasn't tested.", "Our DFT code, a second code with its own datasets, differed on the energies between states and tops by a mean 0.02 eV (1% of their mean size) and at most 0.14 eV, in 122 cases, and in r²SCAN+rVV10 by a mean 0.02 eV (1% of their mean size) and at most 0.15 eV, in 122 cases. It didn't repeat the formation energies.", "On lattice sites, a larger slab moved those differences in rev-vdW-DF2 by a mean 0.11 eV (13% of their mean size) and at most 0.53 eV, in 18 cases, and the formation energies by a mean 0.09 eV (5% of their mean size) and at most 0.59 eV, in 20 cases.", "Between the atoms, a larger slab moved those differences in rev-vdW-DF2 by a mean 0.08 eV (4% of their mean size) and at most 0.37 eV, in 9 cases, and the formation energies by a mean 0.05 eV (4% of their mean size) and at most 0.20 eV, in 9 cases.", "With three times the starts, on the same potential, 1 of 119 states and 1 of 15 tops were new or over 0.05 eV lower."], "sites": [{"site_under_the_outermost_atoms_Å": 0.0, "the_guest_lies": "in the site", "formation_energy_eV": {"rev-vdW-DF2": 1.62, "RPBE": 1.95, "BEEF-vdW": 1.64, "r²SCAN+rVV10": 1.87, "range": "0.33 eV, 19% of their mean size", "signs": "agree"}, "energy_over_that_at_5.7_Å_eV": {"rev-vdW-DF2": -1.92, "RPBE": -1.87, "BEEF-vdW": -1.98, "r²SCAN+rVV10": -2.03, "range": "0.16 eV, 8% of their mean size", "signs": "agree"}, "in_rev-vdW-DF2": {"move_off_the_site_Å": 0.71, "height_over_the_clean_face's_outermost_atoms_Å": -0.71, "nearest_neighbours_Å": {"Al": [1.94], "Ni": [2.35, 2.37, 2.38]}, "bader_charge_e": -0.88, "largest_move_of_a_film_atom_Å": 0.25, "it_and_its_neighbours_Å": "F 0.00 0.00 -0.71; Al 0.01 0.03 -2.66; Ni 0.01 -2.26 -1.37; Ni -2.28 0.04 -1.37; Ni 2.29 0.03 -1.37"}}, {"site_under_the_outermost_atoms_Å": 2.9, "the_guest_lies": "beside or over the vacancy, rather than in it", "formation_energy_eV": {"rev-vdW-DF2": 2.43, "RPBE": 2.84, "BEEF-vdW": 2.65, "r²SCAN+rVV10": 2.94, "range": "0.51 eV, 19% of their mean size", "signs": "agree"}, "energy_over_that_at_5.7_Å_eV": {"rev-vdW-DF2": -1.11, "RPBE": -0.98, "BEEF-vdW": -0.97, "r²SCAN+rVV10": -0.96, "range": "0.15 eV, 15% of their mean size", "signs": "agree"}, "in_rev-vdW-DF2": {"move_off_the_site_Å": 0.96, "height_over_the_clean_face's_outermost_atoms_Å": -2.75, "nearest_neighbours_Å": {"Al": [1.9, 1.91]}, "bader_charge_e": -0.98, "largest_move_of_a_film_atom_Å": 1.01, "it_and_its_neighbours_Å": "F 0.00 0.00 -2.75; Al 1.35 1.34 -2.75; Al -0.52 -0.52 -0.99"}}, {"site_under_the_outermost_atoms_Å": 5.7, "the_guest_lies": "beside or over the vacancy, rather than in it", "formation_energy_eV": {"rev-vdW-DF2": 3.54, "RPBE": 3.82, "BEEF-vdW": 3.62, "r²SCAN+rVV10": 3.9, "range": "0.36 eV, 10% of their mean size", "signs": "agree"}, "in_rev-vdW-DF2": {"move_off_the_site_Å": 1.07, "height_over_the_clean_face's_outermost_atoms_Å": -5.67, "nearest_neighbours_Å": {"Al": [1.83], "Ni": [2.27, 2.27]}, "bader_charge_e": -0.87, "largest_move_of_a_film_atom_Å": 0.29, "it_and_its_neighbours_Å": "F 0.00 0.00 -5.67; Al 1.29 1.30 -5.69; Ni 1.39 -0.84 -7.26; Ni -0.84 1.39 -7.26"}}], "doubts": ["Some of these results are doubtful; see the notes after them."], "notes_on_the_results": {"doubts": ["The clean slab may be a magnet, as its test with spin gave no usable energy.", "The state at 0.0 Å isn't the lowest that was found. A structure with the guest over 2.4 Å from the site lies 2.99 eV lower, in rev-vdW-DF2 on the structures' mesh, and such structures weren't sought for themselves."]}, "run_times": ["rev-vdW-DF2 single points on a crystal at several volumes in VASP, 2 runs (1 to 2 atoms): 364 to 381 s each on 16 vCPUs (AMD EPYC).", "RPBE single points on a crystal at several volumes in VASP, 2 runs (1 to 2 atoms): 19 to 28 s each on 16 vCPUs (AMD EPYC).", "BEEF-vdW single points on a crystal at several volumes in VASP, 2 runs (1 to 2 atoms): 347 to 385 s each on 16 vCPUs (AMD EPYC).", "r²SCAN+rVV10 single points on a crystal at several volumes in VASP, 2 runs (1 to 2 atoms): 86 to 100 s each on 16 vCPUs (AMD EPYC).", "a search with the learned potential PET-MAD, 4 runs (72 atoms): 48 to 148 s each on 16 vCPUs (AMD EPYC, Intel Xeon).", "rev-vdW-DF2 relaxation of a slab in VASP, with the learned potential PET-MAD choosing the steps, 8 runs (72 atoms): 341 to 1,491 s each on 16 vCPUs (AMD EPYC, Intel Xeon).", "rev-vdW-DF2 single point on a slab in VASP, with Bader's charges by critic2, 6 runs (72 atoms): 461 to 652 s each on 16 vCPUs (AMD EPYC, Intel Xeon).", "RPBE, BEEF-vdW and r²SCAN+rVV10 single points on a slab in VASP, 4 runs (72 atoms): 2,113 to 2,275 s each on 16 vCPUs (AMD EPYC, Intel Xeon).", "rev-vdW-DF2 test for spin in VASP, 4 runs (72 atoms): 1,938 to 8,187 s each on 16 vCPUs (AMD EPYC, Intel Xeon).", "rev-vdW-DF2 relaxation of a molecule, and its single points in four functionals, in VASP, 2 runs (2 atoms): 132 to 278 s each on 16 vCPUs (AMD EPYC, Intel Xeon)."]}